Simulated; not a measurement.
{"material": "amorphous Sr₂Y₂O₅ on GaN", "family": "amorphous insulators on GaN and silicon carbide", "design": {"channel": "GaN", "host": "Y", "guest": "Sr", "share": 0.5, "nitrogen": 0}, "what": "one periodic stack of amorphous Sr₂Y₂O₅ and GaN(0001), with two interfaces", "formula": "Ga120Sr24Y24H18N120O69", "method": "Quenched from the melt with the learned potential PET-MAD, and partly relaxed in r²SCAN with the channel's inner planes held. The barriers use this stack's line-up, HSE06 edges for the channel, and dielectric-dependent PBE0 edges for the vibrating glass. The channel is two mirrored halves, whose backs are capped with hydrogen and face each other across a gap.", "check_against_measurements": {"summary": "Barriers for holes were compared with 18 photoemission values from three groups, mostly of simple oxides on GaN. A change of insulator within one group's values was 0.63 eV off, against 1.03 eV for predicting no change, but among the metal oxides alone it was hardly better than predicting no change. Barriers for electrons failed the same check (1.6 eV off, no better than no change), and oxynitrides, the interface's own dipole and the other properties are unchecked.", "properties": {"barrier for holes": {"bar": "missed, with an error in a change of 0.63 eV, where 0.5 was allowed and predicting no change gives 1.03", "least_change_taken_as_resolved": "0.65 eV"}}, "failed": {"barrier for electrons": "an error in a change of 1.63 eV, against a bar of 0.50 and 1.60 for predicting no change"}}, "known_limit": "Against 12 measured cases on GaN and SiC, ten of this method's conduction edges were within about 0.8 eV, as often high as low. MgO's was about 3 eV too low, and that of an oxide of Al and Ti 1.5 eV too high. So a change in the barrier for electrons between insulators was no better than predicting none.", "caveats": ["By our own rule, a cell is partly crystallised if its cations' strongest Bragg peak is over half a perfect crystal's. Glassy ones have 0.15 to 0.4 of it, and some lie between.", "The hybrid's gaps of these glasses can miss those of real films by about 2 eV either way. Silica's is 9.9 eV against a measured 8.9 (Afanas'ev and Stesmans, 2000), and MgO's barriers on GaN are 2.3 eV for holes and 0.1 for electrons, against a measured 1.2 and 2.8 (Supardan and colleagues, 2019)."], "quench_ps": 13.8, "partly_crystallised": false, "strongest_bragg_peak_of_the_cations": 0.247, "barriers_ev": {"electrons": 1.568, "holes": 0.385}, "r2scan_gap_at_one_k_point_ev": 1.574, "largest_force_left_ev_angstrom": 0.093, "structure_from_learned_potential": {"lattice_angstrom": [[9.567, 5.524, 0.0], [-9.567, 5.524, 0.0], [0.0, 0.0, 51.601]], "sites_fractional": [["Ga", 0.003, 0.4995, 0.5436], ["Ga", 0.1667, 0.8413, 0.5474], ["Ga", 0.9992, 0.0, 0.5355], ["Ga", 0.163, 0.3261, 0.546], ["Ga", 0.3354, 0.6681, 0.537], ["Ga", 0.3459, 0.1718, 0.5449], ["Ga", 0.4996, 0.5121, 0.5449], ["Ga", 0.6805, 0.8383, 0.5469], ["Ga", 0.4951, 0.9912, 0.5464], ["Ga", 0.6638, 0.3337, 0.5337], ["Ga", 0.8277, 0.6584, 0.5447], ["Ga", 0.8331, 0.1723, 0.5479], ["N", 0.1694, 0.6751, 0.532], ["N", 0.3338, 0.9995, 0.532], ["N", 0.1734, 0.165, 0.5314], ["N", 0.3257, 0.495, 0.5309], ["N", 0.5092, 0.8325, 0.5318], ["N", 0.5008, 0.3448, 0.5302], ["N", 0.6692, 0.6703, 0.5314], ["N", 0.8352, 0.0091, 0.5312], ["N", 0.6613, 0.1621, 0.5321], ["N", 0.8364, 0.4987, 0.5297], ["N", 0.9958, 0.8285, 0.5317], ["N", 0.0002, 0.3305, 0.5319], ["Ga", 0.1656, 0.6682, 0.4933], ["Ga", 0.3332, 0.9995, 0.4944], ["Ga", 0.1698, 0.1689, 0.493], ["Ga", 0.3322, 0.4976, 0.4929], ["Ga", 0.5034, 0.8351, 0.4934], ["Ga", 0.4972, 0.3348, 0.4923], ["Ga", 0.667, 0.6675, 0.494], ["Ga", 0.8308, 0.001, 0.4931], ["Ga", 0.6663, 0.1626, 0.4933], ["Ga", 0.8362, 0.5025, 0.4921], ["Ga", 0.9998, 0.8303, 0.4931], ["Ga", 0.9998, 0.332, 0.4943], ["N", 0.0, 0.5, 0.481], ["N", 0.1667, 0.8333, 0.481], ["N", 0.0, 0.0, 0.481], ["N", 0.1667, 0.3333, 0.481], ["N", 0.3333, 0.6667, 0.481], ["N", 0.3333, 0.1667, 0.481], ["N", 0.5, 0.5, 0.481], ["N", 0.6667, 0.8333, 0.481], ["N", 0.5, 0.0, 0.481], ["N", 0.6667, 0.3333, 0.481], ["N", 0.8333, 0.6667, 0.481], ["N", 0.8333, 0.1667, 0.481], ["Ga", 0.0, 0.5, 0.4431], ["Ga", 0.1667, 0.8333, 0.4431], ["Ga", 0.0, 0.0, 0.4431], ["Ga", 0.1667, 0.3333, 0.4431], ["Ga", 0.3333, 0.6667, 0.4431], ["Ga", 0.3333, 0.1667, 0.4431], ["Ga", 0.5, 0.5, 0.4431], ["Ga", 0.6667, 0.8333, 0.4431], ["Ga", 0.5, 0.0, 0.4431], ["Ga", 0.6667, 0.3333, 0.4431], ["Ga", 0.8333, 0.6667, 0.4431], ["Ga", 0.8333, 0.1667, 0.4431], ["N", 0.1667, 0.6667, 0.4307], ["N", 0.3333, 1.0, 0.4307], ["N", 0.1667, 0.1667, 0.4307], ["N", 0.3333, 0.5, 0.4307], ["N", 0.5, 0.8333, 0.4307], ["N", 0.5, 0.3333, 0.4307], ["N", 0.6667, 0.6667, 0.4307], ["N", 0.8333, 1.0, 0.4307], ["N", 0.6667, 0.1667, 0.4307], ["N", 0.8333, 0.5, 0.4307], ["N", 0.0, 0.8333, 0.4307], ["N", 1.0, 0.3333, 0.4307], ["Ga", 0.1667, 0.6667, 0.3927], ["Ga", 0.3333, 1.0, 0.3927], ["Ga", 0.1667, 0.1667, 0.3927], ["Ga", 0.3333, 0.5, 0.3927], ["Ga", 0.5, 0.8333, 0.3927], ["Ga", 0.5, 0.3333, 0.3927], ["Ga", 0.6667, 0.6667, 0.3927], ["Ga", 0.8333, 1.0, 0.3927], ["Ga", 0.6667, 0.1667, 0.3927], ["Ga", 0.8333, 0.5, 0.3927], ["Ga", 0.0, 0.8333, 0.3927], ["Ga", 1.0, 0.3333, 0.3927], ["N", 0.0, 0.5, 0.3803], ["N", 0.1667, 0.8333, 0.3803], ["N", 0.0, 0.0, 0.3803], ["N", 0.1667, 0.3333, 0.3803], ["N", 0.3333, 0.6667, 0.3803], ["N", 0.3333, 0.1667, 0.3803], ["N", 0.5, 0.5, 0.3803], ["N", 0.6667, 0.8333, 0.3803], ["N", 0.5, 0.0, 0.3803], ["N", 0.6667, 0.3333, 0.3803], ["N", 0.8333, 0.6667, 0.3803], ["N", 0.8333, 0.1667, 0.3803], ["Ga", 0.0, 0.5, 0.3424], ["Ga", 0.1667, 0.8333, 0.3424], ["Ga", 0.0, 0.0, 0.3424], ["Ga", 0.1667, 0.3333, 0.3424], ["Ga", 0.3333, 0.6667, 0.3424], ["Ga", 0.3333, 0.1667, 0.3424], ["Ga", 0.5, 0.5, 0.3424], ["Ga", 0.6667, 0.8333, 0.3424], ["Ga", 0.5, 0.0, 0.3424], ["Ga", 0.6667, 0.3333, 0.3424], ["Ga", 0.8333, 0.6667, 0.3424], ["Ga", 0.8333, 0.1667, 0.3424], ["N", 0.1667, 0.6667, 0.33], ["N", 0.3333, 1.0, 0.33], ["N", 0.1667, 0.1667, 0.33], ["N", 0.3333, 0.5, 0.33], ["N", 0.5, 0.8333, 0.33], ["N", 0.5, 0.3333, 0.33], ["N", 0.6667, 0.6667, 0.33], ["N", 0.8333, 1.0, 0.33], ["N", 0.6667, 0.1667, 0.33], ["N", 0.8333, 0.5, 0.33], ["N", 0.0, 0.8333, 0.33], ["N", 1.0, 0.3333, 0.33], ["H", 0.3333, 1.0, 0.3102], ["H", 0.1667, 0.1667, 0.3102], ["H", 0.3333, 0.5, 0.3102], ["H", 0.5, 0.8333, 0.3102], ["H", 0.6667, 0.6667, 0.3102], ["H", 0.6667, 0.1667, 0.3102], ["H", 0.8333, 0.5, 0.3102], ["H", 0.0, 0.8333, 0.3102], ["H", 1.0, 0.3333, 0.3102], ["Ga", 0.998, 0.5073, 0.9962], ["Ga", 0.1782, 0.8345, 0.9983], ["Ga", 0.9988, 0.0, 0.998], ["Ga", 0.1715, 0.3292, 0.9969], ["Ga", 0.3317, 0.6525, 0.9997], ["Ga", 0.3394, 0.1662, 0.9959], ["Ga", 0.5126, 0.4988, 0.0012], ["Ga", 0.6577, 0.8345, 0.9993], ["Ga", 0.4994, 0.9982, 0.0008], ["Ga", 0.6676, 0.3257, 0.0009], ["Ga", 0.8408, 0.6771, 0.9993], ["Ga", 0.8323, 0.1619, 0.0101], ["N", 0.1663, 0.6604, 0.0115], ["N", 0.3354, 0.0027, 0.0122], ["N", 0.1688, 0.1637, 0.0106], ["N", 0.3368, 0.4901, 0.0124], ["N", 0.4917, 0.8273, 0.0129], ["N", 0.502, 0.3267, 0.0127], ["N", 0.6727, 0.6745, 0.0123], ["N", 0.8309, 0.9939, 0.0135], ["N", 0.6656, 0.1617, 0.0147], ["N", 0.8324, 0.5028, 0.0113], ["N", 0.0097, 0.838, 0.0113], ["N", 0.0006, 0.335, 0.0096], ["Ga", 0.1669, 0.6665, 0.0495], ["Ga", 0.3327, 0.0009, 0.0497], ["Ga", 0.168, 0.1663, 0.0488], ["Ga", 0.334, 0.4987, 0.05], ["Ga", 0.4987, 0.8323, 0.0503], ["Ga", 0.4988, 0.3313, 0.0501], ["Ga", 0.6678, 0.6678, 0.0501], ["Ga", 0.8332, 0.9955, 0.0515], ["Ga", 0.6636, 0.166, 0.0522], ["Ga", 0.8337, 0.501, 0.0496], ["Ga", 0.0021, 0.8343, 0.0495], ["Ga", 0.0045, 0.338, 0.0502], ["N", 0.0, 0.5, 0.0627], ["N", 0.1667, 0.8333, 0.0627], ["N", 0.0, 0.0, 0.0627], ["N", 0.1667, 0.3333, 0.0627], ["N", 0.3333, 0.6667, 0.0627], ["N", 0.3333, 0.1667, 0.0627], ["N", 0.5, 0.5, 0.0627], ["N", 0.6667, 0.8333, 0.0627], ["N", 0.5, 0.0, 0.0627], ["N", 0.6667, 0.3333, 0.0627], ["N", 0.8333, 0.6667, 0.0627], ["N", 0.8333, 0.1667, 0.0627], ["Ga", 0.0, 0.5, 0.1007], ["Ga", 0.1667, 0.8333, 0.1007], ["Ga", 0.0, 0.0, 0.1007], ["Ga", 0.1667, 0.3333, 0.1007], ["Ga", 0.3333, 0.6667, 0.1007], ["Ga", 0.3333, 0.1667, 0.1007], ["Ga", 0.5, 0.5, 0.1007], ["Ga", 0.6667, 0.8333, 0.1007], ["Ga", 0.5, 0.0, 0.1007], ["Ga", 0.6667, 0.3333, 0.1007], ["Ga", 0.8333, 0.6667, 0.1007], ["Ga", 0.8333, 0.1667, 0.1007], ["N", 0.1667, 0.6667, 0.1131], ["N", 0.3333, 1.0, 0.1131], ["N", 0.1667, 0.1667, 0.1131], ["N", 0.3333, 0.5, 0.1131], ["N", 0.5, 0.8333, 0.1131], ["N", 0.5, 0.3333, 0.1131], ["N", 0.6667, 0.6667, 0.1131], ["N", 0.8333, 1.0, 0.1131], ["N", 0.6667, 0.1667, 0.1131], ["N", 0.8333, 0.5, 0.1131], ["N", 0.0, 0.8333, 0.1131], ["N", 1.0, 0.3333, 0.1131], ["Ga", 0.1667, 0.6667, 0.151], ["Ga", 0.3333, 1.0, 0.151], ["Ga", 0.1667, 0.1667, 0.151], ["Ga", 0.3333, 0.5, 0.151], ["Ga", 0.5, 0.8333, 0.151], ["Ga", 0.5, 0.3333, 0.151], ["Ga", 0.6667, 0.6667, 0.151], ["Ga", 0.8333, 1.0, 0.151], ["Ga", 0.6667, 0.1667, 0.151], ["Ga", 0.8333, 0.5, 0.151], ["Ga", 0.0, 0.8333, 0.151], ["Ga", 1.0, 0.3333, 0.151], ["N", 0.0, 0.5, 0.1634], ["N", 0.1667, 0.8333, 0.1634], ["N", 0.0, 0.0, 0.1634], ["N", 0.1667, 0.3333, 0.1634], ["N", 0.3333, 0.6667, 0.1634], ["N", 0.3333, 0.1667, 0.1634], ["N", 0.5, 0.5, 0.1634], ["N", 0.6667, 0.8333, 0.1634], ["N", 0.5, 0.0, 0.1634], ["N", 0.6667, 0.3333, 0.1634], ["N", 0.8333, 0.6667, 0.1634], ["N", 0.8333, 0.1667, 0.1634], ["Ga", 0.0, 0.5, 0.2013], ["Ga", 0.1667, 0.8333, 0.2013], ["Ga", 0.0, 0.0, 0.2013], ["Ga", 0.1667, 0.3333, 0.2013], ["Ga", 0.3333, 0.6667, 0.2013], ["Ga", 0.3333, 0.1667, 0.2013], ["Ga", 0.5, 0.5, 0.2013], ["Ga", 0.6667, 0.8333, 0.2013], ["Ga", 0.5, 0.0, 0.2013], ["Ga", 0.6667, 0.3333, 0.2013], ["Ga", 0.8333, 0.6667, 0.2013], ["Ga", 0.8333, 0.1667, 0.2013], ["N", 0.1667, 0.6667, 0.2137], ["N", 0.3333, 1.0, 0.2137], ["N", 0.1667, 0.1667, 0.2137], ["N", 0.3333, 0.5, 0.2137], ["N", 0.5, 0.8333, 0.2137], ["N", 0.5, 0.3333, 0.2137], ["N", 0.6667, 0.6667, 0.2137], ["N", 0.8333, 1.0, 0.2137], ["N", 0.6667, 0.1667, 0.2137], ["N", 0.8333, 0.5, 0.2137], ["N", 0.0, 0.8333, 0.2137], ["N", 1.0, 0.3333, 0.2137], ["H", 0.3333, 1.0, 0.2335], ["H", 0.1667, 0.1667, 0.2335], ["H", 0.3333, 0.5, 0.2335], ["H", 0.5, 0.8333, 0.2335], ["H", 0.6667, 0.6667, 0.2335], ["H", 0.6667, 0.1667, 0.2335], ["H", 0.8333, 0.5, 0.2335], ["H", 0.0, 0.8333, 0.2335], ["H", 1.0, 0.3333, 0.2335], ["O", 0.8608, 0.4496, 0.6282], ["O", 0.5592, 0.4967, 0.9669], ["Sr", 0.6481, 0.3652, 0.6559], ["O", 0.2861, 0.3469, 0.9073], ["Y", 0.0648, 0.7085, 0.9346], ["O", 0.5544, 0.7396, 0.6289], ["O", 0.4112, 0.1109, 0.796], ["Sr", 0.8736, 0.7478, 0.7738], ["O", 0.8122, 0.1819, 0.5824], ["O", 0.8772, 0.9545, 0.9083], ["Y", 0.5324, 0.1602, 0.9368], ["O", 0.4165, 0.2067, 0.5777], ["O", 0.7609, 0.2155, 0.916], ["O", 0.7485, 0.8631, 0.58], ["Y", 0.8478, 0.4731, 0.7212], ["O", 0.9843, 0.3702, 0.8693], ["O", 0.3361, 0.0316, 0.8545], ["Y", 0.506, 0.6151, 0.7693], ["O", 0.8624, 0.5908, 0.9096], ["Sr", 0.2196, 0.4952, 0.7259], ["Sr", 0.061, 0.504, 0.6651], ["O", 0.2273, 0.6897, 0.9149], ["O", 0.5814, 0.6505, 0.9196], ["Y", 0.4082, 0.8157, 0.9456], ["Sr", 0.5741, 0.1521, 0.8339], ["O", 0.7411, 0.0548, 0.8455], ["Sr", 0.7795, 0.8719, 0.8284], ["O", 0.6365, 0.8535, 0.9643], ["O", 0.9386, 0.6969, 0.8142], ["Sr", 0.6506, 0.9998, 0.6153], ["O", 0.5034, 0.4787, 0.8553], ["O", 0.8649, 0.7028, 0.9628], ["O", 0.8891, 0.0427, 0.7208], ["O", 0.0378, 0.0076, 0.7762], ["Sr", 0.1949, 0.2015, 0.6665], ["O", 0.972, 0.5069, 0.9601], ["O", 0.5104, 0.0115, 0.9659], ["Sr", 0.0219, 0.3504, 0.6103], ["O", 0.6901, 0.711, 0.678], ["O", 0.4503, 0.3821, 0.6767], ["Y", 0.6798, 0.6712, 0.6057], ["O", 0.5759, 0.4596, 0.6215], ["O", 0.8952, 0.5807, 0.6842], ["O", 0.6234, 0.6454, 0.8065], ["Sr", 0.915, 0.2658, 0.952], ["O", 0.9026, 0.7786, 0.626], ["Sr", 0.0971, 0.0362, 0.7275], ["O", 0.6242, 0.337, 0.7305], ["O", 0.5667, 0.1675, 0.6249], ["Y", 0.3061, 0.8657, 0.8829], ["O", 0.6415, 0.0128, 0.6862], ["Y", 0.4691, 0.5821, 0.6629], ["Y", 0.6274, 0.5426, 0.8898], ["Sr", 0.2044, 0.2948, 0.789], ["O", 0.3583, 0.1774, 0.96], ["O", 0.7773, 0.7145, 0.862], ["O", 0.3459, 0.621, 0.9648], ["Y", 0.7778, 0.8218, 0.9428], ["Y", 0.3613, 0.349, 0.605], ["O", 0.3, 0.4706, 0.6305], ["Sr", 0.176, 0.9617, 0.8162], ["O", 0.0176, 0.0259, 0.848], ["O", 0.1658, 0.3215, 0.9611], ["O", 0.4423, 0.389, 0.7656], ["Sr", 0.1525, 0.1178, 0.9351], ["O", 0.961, 0.3706, 0.7085], ["O", 0.0092, 0.5083, 0.5779], ["O", 0.695, 0.8231, 0.7611], ["O", 0.9592, 0.0034, 0.9637], ["Sr", 0.4033, 0.8849, 0.6748], ["O", 0.1596, 0.2847, 0.5801], ["Sr", 0.2167, 0.5083, 0.8868], ["Y", 0.9895, 0.6463, 0.6064], ["Y", 0.4555, 0.3883, 0.7193], ["O", 0.3908, 0.8751, 0.6307], ["O", 0.2104, 0.3379, 0.8352], ["O", 0.3357, 0.716, 0.8599], ["Y", 0.8616, 0.159, 0.6907], ["O", 0.1433, 0.8669, 0.582], ["Sr", 0.3932, 0.5813, 0.8311], ["O", 0.7147, 0.3852, 0.801], ["Sr", 0.8579, 0.0659, 0.7665], ["O", 0.4763, 0.5884, 0.7264], ["Sr", 0.697, 0.3408, 0.5942], ["O", 0.6914, 0.2977, 0.9663], ["O", 0.4786, 0.5504, 0.5785], ["Sr", 0.9732, 0.4983, 0.7948], ["O", 0.3185, 0.6372, 0.6831], ["Y", 0.5526, 0.2825, 0.7734], ["O", 0.464, 0.9354, 0.5799], ["O", 0.1481, 0.6187, 0.6248], ["Sr", 0.3163, 0.2472, 0.8661], ["Sr", 0.0256, 0.9946, 0.6012], ["O", 0.9844, 0.2271, 0.6551], ["O", 0.9496, 0.5964, 0.7537], ["Sr", 0.6991, 0.0063, 0.8921], ["Y", 0.7157, 0.5404, 0.8303], ["O", 0.6915, 0.3775, 0.8588], ["Y", 0.8206, 0.3888, 0.8897], ["O", 0.4768, 0.9682, 0.9107], ["O", 0.0778, 0.9566, 0.6837], ["Y", 0.9006, 0.7683, 0.6691], ["O", 0.1323, 0.8907, 0.9045], ["O", 0.9655, 0.2606, 0.799], ["O", 0.2895, 0.5446, 0.7778], ["O", 0.2292, 0.2765, 0.7178], ["Y", 0.9792, 0.2211, 0.8408], ["Y", 0.3645, 0.0298, 0.6081], ["Y", 0.3518, 0.6838, 0.6118], ["Y", 0.7351, 0.4887, 0.9477], ["O", 0.2407, 0.1311, 0.6234], ["O", 0.5967, 0.3625, 0.9153], ["Y", 0.9642, 0.8769, 0.8806], ["Sr", 0.6561, 0.8286, 0.7138], ["O", 0.802, 0.6059, 0.5785], ["Y", 0.3857, 0.4688, 0.9432], ["O", 0.2174, 0.8255, 0.9638]]}, "structure_after_r2scan": {"lattice_angstrom": [[9.567, 5.524, 0.0], [-9.567, 5.524, 0.0], [0.0, 0.0, 51.601]], "sites_fractional": [["Ga", 0.0128, 0.5065, 0.5464], ["Ga", 0.1646, 0.8425, 0.5477], ["Ga", 0.9996, 0.0016, 0.5362], ["Ga", 0.159, 0.3243, 0.5461], ["Ga", 0.3349, 0.6684, 0.5382], ["Ga", 0.3429, 0.1723, 0.5448], ["Ga", 0.4976, 0.5076, 0.5442], ["Ga", 0.6785, 0.8394, 0.5468], ["Ga", 0.4924, 0.9936, 0.5461], ["Ga", 0.6679, 0.336, 0.5342], ["Ga", 0.8241, 0.6576, 0.5453], ["Ga", 0.8295, 0.1733, 0.5475], ["N", 0.171, 0.6785, 0.5319], ["N", 0.3309, 0.0009, 0.5319], ["N", 0.1724, 0.1665, 0.5309], ["N", 0.3236, 0.4947, 0.5311], ["N", 0.5075, 0.834, 0.5321], ["N", 0.5026, 0.343, 0.5302], ["N", 0.6669, 0.67, 0.5313], ["N", 0.8353, 0.0104, 0.5314], ["N", 0.6595, 0.1623, 0.5314], ["N", 0.8421, 0.501, 0.531], ["N", 0.9928, 0.8283, 0.5319], ["N", 0.9988, 0.3346, 0.5326], ["Ga", 0.1659, 0.6686, 0.4937], ["Ga", 0.3325, 0.9995, 0.4945], ["Ga", 0.1696, 0.169, 0.493], ["Ga", 0.3315, 0.4978, 0.4932], ["Ga", 0.5028, 0.8348, 0.4937], ["Ga", 0.4976, 0.3345, 0.4925], ["Ga", 0.6669, 0.6676, 0.4941], ["Ga", 0.8311, 0.0014, 0.4934], ["Ga", 0.6658, 0.1627, 0.4932], ["Ga", 0.8379, 0.5032, 0.4929], ["Ga", 0.9995, 0.8305, 0.4935], ["Ga", 0.9997, 0.3334, 0.4948], ["N", 0.0, 0.5, 0.481], ["N", 0.1667, 0.8333, 0.481], ["N", 0.0, 0.0, 0.481], ["N", 0.1667, 0.3333, 0.481], ["N", 0.3333, 0.6667, 0.481], ["N", 0.3333, 0.1667, 0.481], ["N", 0.5, 0.5, 0.481], ["N", 0.6667, 0.8333, 0.481], ["N", 0.5, 0.0, 0.481], ["N", 0.6667, 0.3333, 0.481], ["N", 0.8333, 0.6667, 0.481], ["N", 0.8333, 0.1667, 0.481], ["Ga", 0.0, 0.5, 0.4431], ["Ga", 0.1667, 0.8333, 0.4431], ["Ga", 0.0, 0.0, 0.4431], ["Ga", 0.1667, 0.3333, 0.4431], ["Ga", 0.3333, 0.6667, 0.4431], ["Ga", 0.3333, 0.1667, 0.4431], ["Ga", 0.5, 0.5, 0.4431], ["Ga", 0.6667, 0.8333, 0.4431], ["Ga", 0.5, 0.0, 0.4431], ["Ga", 0.6667, 0.3333, 0.4431], ["Ga", 0.8333, 0.6667, 0.4431], ["Ga", 0.8333, 0.1667, 0.4431], ["N", 0.1667, 0.6667, 0.4307], ["N", 0.3333, 1.0, 0.4307], ["N", 0.1667, 0.1667, 0.4307], ["N", 0.3333, 0.5, 0.4307], ["N", 0.5, 0.8333, 0.4307], ["N", 0.5, 0.3333, 0.4307], ["N", 0.6667, 0.6667, 0.4307], ["N", 0.8333, 1.0, 0.4307], ["N", 0.6667, 0.1667, 0.4307], ["N", 0.8333, 0.5, 0.4307], ["N", 0.0, 0.8333, 0.4307], ["N", 1.0, 0.3333, 0.4307], ["Ga", 0.1667, 0.6667, 0.3927], ["Ga", 0.3333, 1.0, 0.3927], ["Ga", 0.1667, 0.1667, 0.3927], ["Ga", 0.3333, 0.5, 0.3927], ["Ga", 0.5, 0.8333, 0.3927], ["Ga", 0.5, 0.3333, 0.3927], ["Ga", 0.6667, 0.6667, 0.3927], ["Ga", 0.8333, 1.0, 0.3927], ["Ga", 0.6667, 0.1667, 0.3927], ["Ga", 0.8333, 0.5, 0.3927], ["Ga", 0.0, 0.8333, 0.3927], ["Ga", 1.0, 0.3333, 0.3927], ["N", 0.0, 0.5, 0.3803], ["N", 0.1667, 0.8333, 0.3803], ["N", 0.0, 0.0, 0.3803], ["N", 0.1667, 0.3333, 0.3803], ["N", 0.3333, 0.6667, 0.3803], ["N", 0.3333, 0.1667, 0.3803], ["N", 0.5, 0.5, 0.3803], ["N", 0.6667, 0.8333, 0.3803], ["N", 0.5, 0.0, 0.3803], ["N", 0.6667, 0.3333, 0.3803], ["N", 0.8333, 0.6667, 0.3803], ["N", 0.8333, 0.1667, 0.3803], ["Ga", 0.0, 0.5, 0.3424], ["Ga", 0.1667, 0.8333, 0.3424], ["Ga", 0.0, 0.0, 0.3424], ["Ga", 0.1667, 0.3333, 0.3424], ["Ga", 0.3333, 0.6667, 0.3424], ["Ga", 0.3333, 0.1667, 0.3424], ["Ga", 0.5, 0.5, 0.3424], ["Ga", 0.6667, 0.8333, 0.3424], ["Ga", 0.5, 0.0, 0.3424], ["Ga", 0.6667, 0.3333, 0.3424], ["Ga", 0.8333, 0.6667, 0.3424], ["Ga", 0.8333, 0.1667, 0.3424], ["N", 0.1667, 0.6667, 0.33], ["N", 0.3333, 1.0, 0.33], ["N", 0.1667, 0.1667, 0.33], ["N", 0.3333, 0.5, 0.33], ["N", 0.5, 0.8333, 0.33], ["N", 0.5, 0.3333, 0.33], ["N", 0.6667, 0.6667, 0.33], ["N", 0.8333, 1.0, 0.33], ["N", 0.6667, 0.1667, 0.33], ["N", 0.8333, 0.5, 0.33], ["N", 0.0, 0.8333, 0.33], ["N", 1.0, 0.3333, 0.33], ["H", 0.3333, 1.0, 0.3102], ["H", 0.1667, 0.1667, 0.3102], ["H", 0.3333, 0.5, 0.3102], ["H", 0.5, 0.8333, 0.3102], ["H", 0.6667, 0.6667, 0.3102], ["H", 0.6667, 0.1667, 0.3102], ["H", 0.8333, 0.5, 0.3102], ["H", 0.0, 0.8333, 0.3102], ["H", 1.0, 0.3333, 0.3102], ["Ga", 0.0009, 0.5078, 0.9975], ["Ga", 0.1737, 0.8351, 0.9987], ["Ga", 0.9986, 0.9981, 0.9986], ["Ga", 0.168, 0.3281, 0.9967], ["Ga", 0.332, 0.6578, 0.0005], ["Ga", 0.3385, 0.1656, 0.9964], ["Ga", 0.5027, 0.4955, 0.0021], ["Ga", 0.6576, 0.833, 0.9994], ["Ga", 0.4995, 0.9988, 0.0007], ["Ga", 0.6683, 0.3313, 0.9999], ["Ga", 0.8371, 0.6718, 0.9992], ["Ga", 0.8321, 0.1616, 0.0096], ["N", 0.1675, 0.6647, 0.0121], ["N", 0.3346, 0.0016, 0.0124], ["N", 0.1682, 0.1642, 0.0107], ["N", 0.331, 0.4914, 0.0126], ["N", 0.4938, 0.8296, 0.0133], ["N", 0.5014, 0.3269, 0.0129], ["N", 0.6688, 0.6702, 0.0121], ["N", 0.8312, 0.9941, 0.0135], ["N", 0.6666, 0.1653, 0.0137], ["N", 0.8336, 0.5024, 0.0119], ["N", 0.0051, 0.8348, 0.0116], ["N", 0.0008, 0.3342, 0.0105], ["Ga", 0.1671, 0.6673, 0.0497], ["Ga", 0.3326, 0.0007, 0.0497], ["Ga", 0.168, 0.1667, 0.0488], ["Ga", 0.3328, 0.4987, 0.0501], ["Ga", 0.4989, 0.8327, 0.0504], ["Ga", 0.4991, 0.3311, 0.0501], ["Ga", 0.6676, 0.6674, 0.0499], ["Ga", 0.8333, 0.9959, 0.0513], ["Ga", 0.6636, 0.1666, 0.0515], ["Ga", 0.8335, 0.5009, 0.0496], ["Ga", 0.0013, 0.8335, 0.0495], ["Ga", 0.0043, 0.3376, 0.0501], ["N", 0.0, 0.5, 0.0627], ["N", 0.1667, 0.8333, 0.0627], ["N", 0.0, 0.0, 0.0627], ["N", 0.1667, 0.3333, 0.0627], ["N", 0.3333, 0.6667, 0.0627], ["N", 0.3333, 0.1667, 0.0627], ["N", 0.5, 0.5, 0.0627], ["N", 0.6667, 0.8333, 0.0627], ["N", 0.5, 0.0, 0.0627], ["N", 0.6667, 0.3333, 0.0627], ["N", 0.8333, 0.6667, 0.0627], ["N", 0.8333, 0.1667, 0.0627], ["Ga", 0.0, 0.5, 0.1007], ["Ga", 0.1667, 0.8333, 0.1007], ["Ga", 0.0, 0.0, 0.1007], ["Ga", 0.1667, 0.3333, 0.1007], ["Ga", 0.3333, 0.6667, 0.1007], ["Ga", 0.3333, 0.1667, 0.1007], ["Ga", 0.5, 0.5, 0.1007], ["Ga", 0.6667, 0.8333, 0.1007], ["Ga", 0.5, 0.0, 0.1007], ["Ga", 0.6667, 0.3333, 0.1007], ["Ga", 0.8333, 0.6667, 0.1007], ["Ga", 0.8333, 0.1667, 0.1007], ["N", 0.1667, 0.6667, 0.1131], ["N", 0.3333, 1.0, 0.1131], ["N", 0.1667, 0.1667, 0.1131], ["N", 0.3333, 0.5, 0.1131], ["N", 0.5, 0.8333, 0.1131], ["N", 0.5, 0.3333, 0.1131], ["N", 0.6667, 0.6667, 0.1131], ["N", 0.8333, 1.0, 0.1131], ["N", 0.6667, 0.1667, 0.1131], ["N", 0.8333, 0.5, 0.1131], ["N", 0.0, 0.8333, 0.1131], ["N", 1.0, 0.3333, 0.1131], ["Ga", 0.1667, 0.6667, 0.151], ["Ga", 0.3333, 1.0, 0.151], ["Ga", 0.1667, 0.1667, 0.151], ["Ga", 0.3333, 0.5, 0.151], ["Ga", 0.5, 0.8333, 0.151], ["Ga", 0.5, 0.3333, 0.151], ["Ga", 0.6667, 0.6667, 0.151], ["Ga", 0.8333, 1.0, 0.151], ["Ga", 0.6667, 0.1667, 0.151], ["Ga", 0.8333, 0.5, 0.151], ["Ga", 0.0, 0.8333, 0.151], ["Ga", 1.0, 0.3333, 0.151], ["N", 0.0, 0.5, 0.1634], ["N", 0.1667, 0.8333, 0.1634], ["N", 0.0, 0.0, 0.1634], ["N", 0.1667, 0.3333, 0.1634], ["N", 0.3333, 0.6667, 0.1634], ["N", 0.3333, 0.1667, 0.1634], ["N", 0.5, 0.5, 0.1634], ["N", 0.6667, 0.8333, 0.1634], ["N", 0.5, 0.0, 0.1634], ["N", 0.6667, 0.3333, 0.1634], ["N", 0.8333, 0.6667, 0.1634], ["N", 0.8333, 0.1667, 0.1634], ["Ga", 0.0, 0.5, 0.2013], ["Ga", 0.1667, 0.8333, 0.2013], ["Ga", 0.0, 0.0, 0.2013], ["Ga", 0.1667, 0.3333, 0.2013], ["Ga", 0.3333, 0.6667, 0.2013], ["Ga", 0.3333, 0.1667, 0.2013], ["Ga", 0.5, 0.5, 0.2013], ["Ga", 0.6667, 0.8333, 0.2013], ["Ga", 0.5, 0.0, 0.2013], ["Ga", 0.6667, 0.3333, 0.2013], ["Ga", 0.8333, 0.6667, 0.2013], ["Ga", 0.8333, 0.1667, 0.2013], ["N", 0.1667, 0.6667, 0.2137], ["N", 0.3333, 1.0, 0.2137], ["N", 0.1667, 0.1667, 0.2137], ["N", 0.3333, 0.5, 0.2137], ["N", 0.5, 0.8333, 0.2137], ["N", 0.5, 0.3333, 0.2137], ["N", 0.6667, 0.6667, 0.2137], ["N", 0.8333, 1.0, 0.2137], ["N", 0.6667, 0.1667, 0.2137], ["N", 0.8333, 0.5, 0.2137], ["N", 0.0, 0.8333, 0.2137], ["N", 1.0, 0.3333, 0.2137], ["H", 0.3333, 1.0, 0.2335], ["H", 0.1667, 0.1667, 0.2335], ["H", 0.3333, 0.5, 0.2335], ["H", 0.5, 0.8333, 0.2335], ["H", 0.6667, 0.6667, 0.2335], ["H", 0.6667, 0.1667, 0.2335], ["H", 0.8333, 0.5, 0.2335], ["H", 0.0, 0.8333, 0.2335], ["H", 1.0, 0.3333, 0.2335], ["O", 0.8439, 0.4402, 0.6255], ["O", 0.5123, 0.4768, 0.9675], ["Sr", 0.6144, 0.3607, 0.6567], ["O", 0.3091, 0.3935, 0.9024], ["Y", 0.0348, 0.69, 0.9357], ["O", 0.5134, 0.7268, 0.6251], ["O", 0.3634, 0.0968, 0.796], ["Sr", 0.8206, 0.7397, 0.7734], ["O", 0.7981, 0.1908, 0.5814], ["O", 0.855, 0.9556, 0.9073], ["Y", 0.5253, 0.1594, 0.9367], ["O", 0.3972, 0.2087, 0.5784], ["O", 0.7364, 0.2086, 0.9165], ["O", 0.7395, 0.8631, 0.5802], ["Y", 0.7999, 0.4553, 0.721], ["O", 0.9373, 0.3533, 0.8684], ["O", 0.2841, 0.0211, 0.8546], ["Y", 0.4626, 0.6042, 0.7679], ["O", 0.8495, 0.5657, 0.9111], ["Sr", 0.1818, 0.4829, 0.7235], ["Sr", 0.0157, 0.4866, 0.6649], ["O", 0.2069, 0.6859, 0.9152], ["O", 0.5975, 0.6286, 0.923], ["Y", 0.3739, 0.8195, 0.945], ["Sr", 0.5259, 0.1469, 0.834], ["O", 0.6946, 0.0487, 0.8454], ["Sr", 0.7295, 0.8607, 0.8292], ["O", 0.6422, 0.8561, 0.965], ["O", 0.8903, 0.6885, 0.8137], ["Sr", 0.6207, 0.9901, 0.6171], ["O", 0.4482, 0.4607, 0.8495], ["O", 0.8476, 0.6882, 0.9629], ["O", 0.8411, 0.0282, 0.7192], ["O", 0.9863, 0.9985, 0.7757], ["Sr", 0.1554, 0.1831, 0.6671], ["O", 0.9927, 0.5094, 0.9622], ["O", 0.5082, 0.0105, 0.9658], ["Sr", 0.9964, 0.332, 0.6103], ["O", 0.655, 0.7019, 0.6757], ["O", 0.4078, 0.3661, 0.6767], ["Y", 0.6519, 0.6657, 0.6053], ["O", 0.5372, 0.4681, 0.6265], ["O", 0.8398, 0.5543, 0.6832], ["O", 0.5833, 0.6445, 0.805], ["Sr", 0.9007, 0.2754, 0.9506], ["O", 0.8726, 0.7682, 0.6256], ["Sr", 0.0472, 0.0214, 0.7277], ["O", 0.5783, 0.3168, 0.7308], ["O", 0.5417, 0.1721, 0.6255], ["Y", 0.2692, 0.8612, 0.8828], ["O", 0.5949, 0.9982, 0.6848], ["Y", 0.4394, 0.5668, 0.6599], ["Y", 0.5494, 0.5019, 0.8867], ["Sr", 0.1519, 0.2837, 0.786], ["O", 0.3491, 0.1629, 0.9609], ["O", 0.7221, 0.6997, 0.8632], ["O", 0.3415, 0.6371, 0.9653], ["Y", 0.7793, 0.8281, 0.9425], ["Y", 0.3339, 0.3441, 0.6051], ["O", 0.2527, 0.4625, 0.6277], ["Sr", 0.1261, 0.9462, 0.8147], ["O", 0.9701, 0.0149, 0.8479], ["O", 0.1601, 0.3199, 0.9607], ["O", 0.3979, 0.3761, 0.7654], ["Sr", 0.1507, 0.1045, 0.9356], ["O", 0.916, 0.3555, 0.7084], ["O", 0.0651, 0.5439, 0.5805], ["O", 0.6451, 0.813, 0.7588], ["O", 0.9646, 0.9939, 0.964], ["Sr", 0.3493, 0.862, 0.6736], ["O", 0.1347, 0.2673, 0.5797], ["Sr", 0.1716, 0.5037, 0.8846], ["Y", 0.9681, 0.6444, 0.6074], ["Y", 0.4116, 0.3707, 0.7192], ["O", 0.3788, 0.8832, 0.6298], ["O", 0.1552, 0.3284, 0.8324], ["O", 0.2865, 0.7072, 0.8588], ["Y", 0.8144, 0.1444, 0.6896], ["O", 0.1312, 0.8663, 0.582], ["Sr", 0.3392, 0.5723, 0.8276], ["O", 0.6622, 0.3703, 0.8019], ["Sr", 0.8027, 0.0547, 0.7646], ["O", 0.4363, 0.5716, 0.7255], ["Sr", 0.6687, 0.326, 0.5937], ["O", 0.6846, 0.3187, 0.9647], ["O", 0.4706, 0.5297, 0.5779], ["Sr", 0.9171, 0.4868, 0.794], ["O", 0.2874, 0.6206, 0.6812], ["Y", 0.5053, 0.2676, 0.7734], ["O", 0.4566, 0.9518, 0.5798], ["O", 0.1246, 0.6646, 0.634], ["Sr", 0.2555, 0.2326, 0.8611], ["Sr", 1.0, 0.986, 0.6013], ["O", 0.9455, 0.2117, 0.6547], ["O", 0.8899, 0.5829, 0.7534], ["Sr", 0.6746, 0.0046, 0.8919], ["Y", 0.6657, 0.5328, 0.8293], ["O", 0.6412, 0.3776, 0.8595], ["Y", 0.7751, 0.3757, 0.8889], ["O", 0.4475, 0.9667, 0.9099], ["O", 0.0406, 0.9373, 0.6842], ["Y", 0.8651, 0.7522, 0.6686], ["O", 0.0912, 0.8741, 0.9049], ["O", 0.9104, 0.25, 0.7969], ["O", 0.2481, 0.5356, 0.7767], ["O", 0.1853, 0.2611, 0.718], ["Y", 0.9271, 0.2099, 0.8384], ["Y", 0.3421, 0.0303, 0.6081], ["Y", 0.2994, 0.677, 0.6134], ["Y", 0.6839, 0.494, 0.9434], ["O", 0.215, 0.1276, 0.6236], ["O", 0.5649, 0.3436, 0.9127], ["Y", 0.9228, 0.8608, 0.8795], ["Sr", 0.607, 0.8119, 0.7115], ["O", 0.7863, 0.5959, 0.5786], ["Y", 0.3649, 0.4841, 0.9426], ["O", 0.1975, 0.8298, 0.9636]]}, "definitions": "The barrier for holes is the channel's valence edge less the insulator's, and that for electrons is the insulator's conduction edge less the channel's. By our own rule, the glass's valence edge passes over one filled level for every 20 anions, which in oxides usually puts it 0.2 to 0.7 eV under the highest, and with nitrogen can put it further. Its conduction edge passes over up to as many empty levels that are spread over fewer than ten atoms.", "run_times": ["r²SCAN and HSE06 on the channel's crystal (4 atoms): 11 s on 16 vCPUs (Intel Xeon).", "melt, quench and vibrations of the glass with PET-MAD, 6 runs (99 atoms): 1,031 to 2,502 s each on 4 vCPUs (AMD EPYC).", "r²SCAN relaxation of the glass in the DFT code, 6 runs (99 atoms): 324 to 626 s each on 16 vCPUs (AMD EPYC, Intel Xeon).", "levels of the glass in the DFT code, once with HSE06 and twice with dielectric-dependent PBE0, 6 runs (99 atoms): 222 to 485 s each on 16 vCPUs (AMD EPYC, Intel Xeon).", "melt and quench of the insulator on the channel with PET-MAD, 10 runs (285 atoms): 1,212 to 2,802 s each on 16 vCPUs (AMD EPYC).", "r²SCAN relaxation of the stack in the DFT code, 10 runs (375 atoms): 460 to 1,153 s each on 16 vCPUs (AMD EPYC, Intel Xeon)."]}